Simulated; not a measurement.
{"formula": "La5Pt4Au", "space_group": "Immm", "property": "Bader charges", "method": {"name": "r²SCAN, with Bader's analysis of the density", "program": "our DFT code", "known_error": "In our tests on over 100 crystals, our DFT code's and VASP's mean charges of an element differed by 0.01 e in the median, and by about 0.3 e at most, in perchlorates, where our DFT code's match a calculation with all the electrons."}, "notes": ["A Bader charge is not an oxidation state: in a salt it's usually smaller, and in an alloy it also counts how the atoms share the space.", "Our own script averages the atoms' charges, and gives any maximum of the density on a bond between two like atoms of a non-metal or metalloid to those atoms.", "Electrons between the atoms, as in an electride, count as an atom's unless the density has a maximum there.", "The values leave out spin–orbit coupling."], "values": {"mean_charges_e": {"La": 1.56, "Pt": -1.62, "Au": -1.33}, "mean_basin_volumes_Å3": {"La": 22.1, "Pt": 33.0, "Au": 33.9}}, "structure": {"cell": {"a": 4.261, "b": 6.05, "c": 21.445}, "sites": [["La", "2a", 0, 0, 0], ["La", "4i", 0, 0, 0.1975], ["La", "4i", 0, 0, 0.3919], ["Pt", "4j", 0.5, 0, 0.0985], ["Pt", "4j", 0.5, 0, 0.2971], ["Au", "2d", 0.5, 0, 0.5]], "relaxed_in": "r²SCAN", "starting_structure": "a calculated one from the Alexandria database"}, "ground_state": {"method": "r²SCAN", "program": "our DFT code", "energy_above_hull_meV_per_atom": 31, "magnetic_order": "none"}, "run_times": {"this_property": ["Our DFT code, r²SCAN single point with Bader charges (10 atoms, 336 k-points): 52 s on 4 vCPUs (AMD EPYC)."]}}